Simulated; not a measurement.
{"material": "amorphous Al₀.₆Lu₀.₄O₁.₅ on GaSb", "family": "amorphous insulators on silicon, germanium and other cubic channels", "design": {"channel": "GaSb", "host": "Al", "guest": "Lu", "share": 0.4, "nitrogen": 0}, "what": "one periodic stack of amorphous Al₀.₆Lu₀.₄O₁.₅ and GaSb(001), with two interfaces", "formula": "Al41Ga48Lu27O114Sb40", "method": "A stack is periodic, with two abrupt interfaces on GaSb(001), and has no native oxide, interlayer, hydrogen or fixed charge. Both of the channel's faces end in Ga. The insulator has just enough extra anions to take the electrons of the faces' cut bonds. The insulator was melted and quenched between the faces by the learned potential PET-MAD, with every mass set to 25 u, under restraints that keep the channel whole, its back bonds free of anions, the anions apart and the film unpolarised. Then r²SCAN relaxed it for up to about eight steps at one k-point, with the channel's inner planes held, and lined up the two sides by the potentials at their atoms. The insulator's edges are medians over 6 cells of the glass alone, which PET-MAD quenched and r²SCAN relaxed. They are from PBE0 with 1/ε∞ of exact exchange, in one snapshot of PET-MAD's zero-point and 300 K vibrations. The channel's edges are HSE06's at r²SCAN's lattice, with the valence edge raised as spin–orbit coupling raises r²SCAN's. The code is our DFT code, but for the channel's lattice and spin–orbit shift and the glass's ε∞, which are VASP's.", "check_against_measurements": {"summary": "This method failed its check, against internal photoemission from one group on 12 channels and photoemission from seven groups on silicon. Between channels, a change in the insulator's conduction edge over the channel's valence edge was 0.68 eV off (root mean square), where 0.5 was allowed and predicting no change gives 0.70. A change of insulator was 0.69 eV off for electrons, against 0.64, and 0.87 for holes, against 0.92. Without silica, both were about twice as far off as predicting no change. Against internal photoemission, the conduction edges of insulators other than silica lay 0.5 eV too low on silicon, on average, and 0.5 eV too high on germanium. Barriers for holes were 0.7 eV too high on average, and Al₂O₃'s and HfO₂'s on silicon 0.9 to 2.3 eV too high. Nine of the alloy channels weren't compared, SiGe among them. The channel's gap, which the barrier for electrons subtracts, is unchecked, as are the density, the permittivity and the bonds.", "properties": {}}, "caveats": ["The potential feels no long-range field, and it sets where the ions near the interface end up, and so the interface's dipole. Melting eight pairs again in r²SCAN moved their mean barriers by up to 0.7 eV, and the standard errors leave that out.", "A stack has a gap if r²SCAN gives it over 0.3 eV at its one k-point. The others are averaged in, and the mean is unsound if they are the majority.", "By our own rule, a cell is partly crystallised if its cations' strongest Bragg peak is over half a perfect crystal's. Glassy ones have 0.15 to 0.4 of it, and some lie between.", "The hybrid's gaps of these glasses can miss those of real films by about 2 eV either way. Silica's is 9.9 eV against a measured 8.9 (Afanas'ev and Stesmans, 2000)."], "against_photoemission": "This very pair wasn't compared. In the check's Al₂O₃ on GaSb, the insulator's conduction edge over the channel's valence edge is within 0.1 eV of one group's measured value, and the barrier for holes is 1.14 eV above what follows from that group's gap of the insulator. This design may miss by another amount.", "this_stack": {"electron_barrier_ev": 2.251, "hole_barrier_ev": 3.708, "r2scan_gap_at_one_k_point_ev": 1.068}, "mean_of_all_stacks": {"electron_barrier_ev": 2.357, "hole_barrier_ev": 3.603, "percent_with_a_gap": 100.0}, "partly_crystallised": false, "strongest_bragg_peak_of_the_cations": 0.184, "mean_atom_of_the_channel_faces": {"bonds_to_insulator_anions": 2.0, "bonds_to_insulator_cations": 0.125, "bonds_along_the_face": 0.0, "share_with_under_four_bonds": 0.125}, "largest_force_left_ev_angstrom": 0.062, "quench_ps": 13.8, "structure_from_learned_potential": {"lattice_angstrom": [[12.272, 0.0, 0.0], [0.0, 12.272, 0.0], [0.0, 0.0, 33.182]], "sites_fractional": [["Ga", 0.062, 0.0355, 0.468], ["Ga", 0.2693, 0.241, 0.465], ["Ga", 0.0404, 0.5156, 0.469], ["Ga", 0.2156, 0.7413, 0.4723], ["Ga", 0.5232, 0.0356, 0.4515], ["Ga", 0.7396, 0.2333, 0.4512], ["Ga", 0.5264, 0.5242, 0.4498], ["Ga", 0.7405, 0.7316, 0.4626], ["Sb", 0.1355, 0.3719, 0.4211], ["Sb", 0.3744, 0.1302, 0.4102], ["Sb", 0.1277, 0.8772, 0.4191], ["Sb", 0.3666, 0.639, 0.4199], ["Sb", 0.6343, 0.3797, 0.4084], ["Sb", 0.8926, 0.1169, 0.4166], ["Sb", 0.6325, 0.8756, 0.4172], ["Sb", 0.8876, 0.621, 0.4192], ["Ga", 0.0035, 0.2539, 0.3714], ["Ga", 0.2489, 0.9973, 0.369], ["Ga", 0.9989, 0.7519, 0.371], ["Ga", 0.2527, 0.503, 0.3724], ["Ga", 0.5031, 0.2551, 0.3671], ["Ga", 0.7563, 0.9998, 0.3704], ["Ga", 0.4993, 0.7526, 0.3716], ["Ga", 0.7614, 0.5085, 0.3683], ["Sb", 0.125, 0.125, 0.3236], ["Sb", 0.375, 0.375, 0.3236], ["Sb", 0.125, 0.625, 0.3236], ["Sb", 0.375, 0.875, 0.3236], ["Sb", 0.625, 0.125, 0.3236], ["Sb", 0.875, 0.375, 0.3236], ["Sb", 0.625, 0.625, 0.3236], ["Sb", 0.875, 0.875, 0.3236], ["Ga", 0.0, 0.0, 0.2774], ["Ga", 0.25, 0.25, 0.2774], ["Ga", 0.0, 0.5, 0.2774], ["Ga", 0.25, 0.75, 0.2774], ["Ga", 0.5, 0.0, 0.2774], ["Ga", 0.75, 0.25, 0.2774], ["Ga", 0.5, 0.5, 0.2774], ["Ga", 0.75, 0.75, 0.2774], ["Sb", 0.125, 0.375, 0.2312], ["Sb", 0.375, 0.125, 0.2312], ["Sb", 0.125, 0.875, 0.2312], ["Sb", 0.375, 0.625, 0.2312], ["Sb", 0.625, 0.375, 0.2312], ["Sb", 0.875, 0.125, 0.2312], ["Sb", 0.625, 0.875, 0.2312], ["Sb", 0.875, 0.625, 0.2312], ["Ga", 0.0, 0.25, 0.1849], ["Ga", 0.25, 0.0, 0.1849], ["Ga", 0.0, 0.75, 0.1849], ["Ga", 0.25, 0.5, 0.1849], ["Ga", 0.5, 0.25, 0.1849], ["Ga", 0.75, 0.0, 0.1849], ["Ga", 0.5, 0.75, 0.1849], ["Ga", 0.75, 0.5, 0.1849], ["Sb", 0.125, 0.125, 0.1387], ["Sb", 0.375, 0.375, 0.1387], ["Sb", 0.125, 0.625, 0.1387], ["Sb", 0.375, 0.875, 0.1387], ["Sb", 0.625, 0.125, 0.1387], ["Sb", 0.875, 0.375, 0.1387], ["Sb", 0.625, 0.625, 0.1387], ["Sb", 0.875, 0.875, 0.1387], ["Ga", 0.9931, 0.0003, 0.0906], ["Ga", 0.2416, 0.2621, 0.0915], ["Ga", 0.9966, 0.5028, 0.0935], ["Ga", 0.2505, 0.749, 0.0909], ["Ga", 0.4947, 0.0027, 0.0954], ["Ga", 0.7506, 0.2463, 0.0917], ["Ga", 0.4985, 0.4967, 0.0918], ["Ga", 0.753, 0.7498, 0.0916], ["Sb", 0.1246, 0.3982, 0.0454], ["Sb", 0.3732, 0.1272, 0.0507], ["Sb", 0.1126, 0.8633, 0.0455], ["Sb", 0.3711, 0.6159, 0.0425], ["Sb", 0.6183, 0.3633, 0.0449], ["Sb", 0.8638, 0.121, 0.0415], ["Sb", 0.6181, 0.8789, 0.0497], ["Sb", 0.8813, 0.6271, 0.0428], ["Ga", 0.0162, 0.2476, 0.0063], ["Ga", 0.2188, 0.024, 0.0128], ["Ga", 0.0172, 0.7315, 0.9885], ["Ga", 0.2432, 0.5204, 0.9856], ["Ga", 0.5183, 0.206, 0.0002], ["Ga", 0.7106, 0.009, 0.9968], ["Ga", 0.5414, 0.71, 0.0106], ["Ga", 0.7698, 0.4721, 0.007], ["Al", 0.3526, 0.1614, 0.6218], ["Al", 0.3736, 0.8652, 0.8034], ["O", 0.0501, 0.7047, 0.563], ["O", 0.7547, 0.7025, 0.9045], ["O", 0.2319, 0.9332, 0.7328], ["O", 0.2333, 0.7335, 0.6855], ["O", 0.1122, 0.1286, 0.0019], ["Al", 0.5922, 0.1512, 0.6653], ["Lu", 0.0102, 0.3691, 0.5959], ["O", 0.1007, 0.0579, 0.5914], ["Al", 0.8922, 0.0886, 0.7398], ["Lu", 0.7168, 0.2188, 0.5872], ["O", 0.9682, 0.0105, 0.9205], ["O", 0.9288, 0.2428, 0.6335], ["O", 0.1338, 0.3323, 0.6433], ["Lu", 0.1954, 0.6237, 0.5532], ["O", 0.5926, 0.2214, 0.7834], ["Al", 0.2036, 0.6761, 0.9234], ["Al", 0.5009, 0.8984, 0.8844], ["O", 0.0783, 0.3696, 0.8635], ["Lu", 0.9136, 0.1799, 0.5287], ["O", 0.8785, 0.5161, 0.8885], ["O", 0.3496, 0.3788, 0.8957], ["Al", 0.7324, 0.9984, 0.695], ["O", 0.9619, 0.4918, 0.5171], ["O", 0.0558, 0.2591, 0.5493], ["Al", 0.1731, 0.0094, 0.6337], ["Al", 0.0901, 0.715, 0.6927], ["Lu", 0.8953, 0.6489, 0.5425], ["O", 0.332, 0.454, 0.6516], ["O", 0.6128, 0.8134, 0.6424], ["O", 0.8439, 0.0979, 0.5812], ["O", 0.2334, 0.3884, 0.7234], ["O", 0.8661, 0.1983, 0.7738], ["Al", 0.7395, 0.8526, 0.7623], ["Al", 0.6139, 0.5659, 0.6812], ["O", 0.3441, 0.0817, 0.577], ["Lu", 0.9684, 0.6133, 0.7689], ["Al", 0.4672, 0.3526, 0.5326], ["Al", 0.6192, 0.5663, 0.5207], ["Lu", 0.6136, 0.0545, 0.7765], ["Lu", 0.8201, 0.9443, 0.54], ["O", 0.8738, 0.6333, 0.8195], ["O", 0.7497, 0.9008, 0.9558], ["Al", 0.5558, 0.8099, 0.69], ["O", 0.842, 0.9073, 0.8764], ["O", 0.495, 0.0319, 0.5076], ["O", 0.0222, 0.8383, 0.8477], ["Lu", 0.5346, 0.6681, 0.8622], ["Al", 0.8511, 0.1734, 0.8278], ["Al", 0.3131, 0.831, 0.7149], ["O", 0.7928, 0.9867, 0.7502], ["O", 0.6345, 0.8897, 0.7245], ["O", 0.5866, 0.072, 0.5749], ["Lu", 0.2396, 0.282, 0.8569], ["Al", 0.1605, 0.815, 0.8625], ["O", 0.2306, 0.9988, 0.9588], ["O", 0.8509, 0.0919, 0.6895], ["O", 0.0953, 0.5667, 0.8064], ["O", 0.5777, 0.4329, 0.7009], ["Lu", 0.7824, 0.7885, 0.6207], ["O", 0.5691, 0.2412, 0.8718], ["O", 0.02, 0.265, 0.7115], ["O", 0.8417, 0.3283, 0.5635], ["O", 0.3774, 0.5951, 0.859], ["Al", 0.0001, 0.9698, 0.8683], ["Al", 0.8763, 0.903, 0.9291], ["O", 0.544, 0.6725, 0.71], ["Al", 0.6764, 0.7768, 0.9388], ["O", 0.2324, 0.2075, 0.9147], ["Al", 0.0981, 0.9573, 0.7216], ["O", 0.0316, 0.8273, 0.7202], ["O", 0.9535, 0.6961, 0.67], ["O", 0.654, 0.2673, 0.6433], ["O", 0.22, 0.7974, 0.5233], ["O", 0.3929, 0.7851, 0.7578], ["O", 0.4034, 0.9923, 0.9013], ["O", 0.743, 0.0829, 0.8266], ["Lu", 0.1025, 0.1139, 0.9382], ["Al", 0.2713, 0.9462, 0.9135], ["O", 0.2747, 0.378, 0.978], ["O", 0.9521, 0.7851, 0.942], ["Lu", 0.1868, 0.2411, 0.697], ["O", 0.1731, 0.1314, 0.4875], ["Al", 0.4726, 0.5742, 0.5899], ["Lu", 0.7053, 0.5372, 0.9157], ["Al", 0.7269, 0.9565, 0.8506], ["O", 0.5626, 0.6377, 0.5585], ["Lu", 0.3477, 0.3591, 0.7691], ["O", 0.7492, 0.0995, 0.5163], ["O", 0.0736, 0.003, 0.6723], ["O", 0.4929, 0.4063, 0.8054], ["O", 0.1313, 0.6437, 0.9693], ["O", 0.7071, 0.4425, 0.7788], ["O", 0.5221, 0.4629, 0.5021], ["Al", 0.8955, 0.7974, 0.703], ["O", 0.095, 0.5954, 0.7197], ["O", 0.6809, 0.8819, 0.8082], ["O", 0.1634, 0.4724, 0.5825], ["O", 0.8391, 0.3475, 0.7169], ["O", 0.6475, 0.0246, 0.6491], ["O", 0.7485, 0.6067, 0.6751], ["Al", 0.5207, 0.2742, 0.8254], ["O", 0.6135, 0.9854, 0.8812], ["O", 0.2062, 0.8795, 0.6141], ["Lu", 0.2546, 0.5392, 0.7011], ["O", 0.6087, 0.16, 0.4642], ["O", 0.8425, 0.6328, 0.6014], ["O", 0.8348, 0.3052, 0.486], ["Al", 0.8701, 0.5805, 0.6499], ["O", 0.5796, 0.2603, 0.5405], ["O", 0.7021, 0.8805, 0.5773], ["Al", 0.9282, 0.3271, 0.6756], ["O", 0.6627, 0.5281, 0.8513], ["O", 0.8517, 0.2964, 0.8543], ["O", 0.2045, 0.1161, 0.8166], ["O", 0.9217, 0.8821, 0.5893], ["O", 0.9761, 0.0906, 0.837], ["O", 0.4674, 0.9028, 0.5896], ["O", 0.4432, 0.2297, 0.9531], ["O", 0.65, 0.6752, 0.9761], ["O", 0.6145, 0.1068, 0.9728], ["Al", 0.9485, 0.3128, 0.7548], ["O", 0.8329, 0.7544, 0.747], ["Lu", 0.2574, 0.6098, 0.8143], ["O", 0.0635, 0.2742, 0.7896], ["O", 0.2566, 0.1086, 0.6547], ["O", 0.3431, 0.286, 0.5118], ["O", 0.1226, 0.6742, 0.8797], ["O", 0.3032, 0.2773, 0.5969], ["Lu", 0.6772, 0.3213, 0.7349], ["Lu", 0.3563, 0.8021, 0.62], ["Al", 0.241, 0.3954, 0.6168], ["Al", 0.464, 0.658, 0.7544], ["Lu", 0.0849, 0.8795, 0.5629], ["O", 0.8196, 0.8862, 0.674], ["Lu", 0.2064, 0.1819, 0.5514], ["O", 0.754, 0.5246, 0.5259], ["O", 0.7916, 0.4321, 0.9564], ["O", 0.8164, 0.7772, 0.5081], ["O", 0.0304, 0.0527, 0.7544], ["Al", 0.0858, 0.4171, 0.812], ["O", 0.5375, 0.5534, 0.637], ["O", 0.3063, 0.1945, 0.745], ["Lu", 0.5337, 0.1251, 0.9118], ["O", 0.6246, 0.6327, 0.4724], ["O", 0.3513, 0.5669, 0.7547], ["O", 0.1542, 0.9672, 0.8812], ["O", 0.5296, 0.5481, 0.913], ["O", 0.9346, 0.4556, 0.6498], ["Lu", 0.928, 0.6931, 0.8755], ["O", 0.9993, 0.2571, 0.9507], ["Al", 0.4582, 0.0169, 0.5585], ["O", 0.4585, 0.4299, 0.5785], ["Al", 0.074, 0.1327, 0.7989], ["Al", 0.3946, 0.5129, 0.9025], ["O", 0.3012, 0.5769, 0.9362], ["O", 0.1516, 0.6057, 0.4882], ["O", 0.9512, 0.4389, 0.7825], ["O", 0.2509, 0.7977, 0.8206], ["O", 0.2585, 0.8041, 0.9092], ["Al", 0.8377, 0.413, 0.5204], ["O", 0.6393, 0.1231, 0.7151], ["O", 0.3829, 0.2279, 0.8188], ["O", 0.4649, 0.8257, 0.8414], ["Lu", 0.8206, 0.4683, 0.8285], ["Lu", 0.9395, 0.0699, 0.6327], ["Al", 0.6019, 0.9352, 0.6083], ["O", 0.4611, 0.1958, 0.6526], ["O", 0.5463, 0.6305, 0.7951], ["Lu", 0.4939, 0.3812, 0.6428], ["Al", 0.6078, 0.1294, 0.5186], ["O", 0.4188, 0.8483, 0.6798], ["O", 0.9892, 0.0036, 0.5158], ["O", 0.5506, 0.7924, 0.9141], ["Lu", 0.9438, 0.3615, 0.9038], ["O", 0.3462, 0.649, 0.5912], ["Al", 0.5981, 0.4995, 0.8045], ["Al", 0.323, 0.2989, 0.9395], ["O", 0.4163, 0.0027, 0.7908], ["O", 0.2364, 0.4155, 0.8117], ["Al", 0.3273, 0.1177, 0.7887]]}, "structure_after_r2scan": {"lattice_angstrom": [[12.272, 0.0, 0.0], [0.0, 12.272, 0.0], [0.0, 0.0, 33.182]], "sites_fractional": [["Ga", 0.0617, 0.037, 0.4673], ["Ga", 0.2709, 0.2408, 0.4648], ["Ga", 0.0403, 0.519, 0.4684], ["Ga", 0.2181, 0.7422, 0.4725], ["Ga", 0.519, 0.035, 0.4519], ["Ga", 0.7425, 0.2165, 0.4564], ["Ga", 0.5293, 0.5219, 0.4486], ["Ga", 0.7404, 0.7318, 0.4623], ["Sb", 0.1365, 0.3734, 0.4217], ["Sb", 0.3743, 0.1308, 0.4093], ["Sb", 0.1291, 0.8773, 0.4195], ["Sb", 0.3688, 0.6382, 0.4202], ["Sb", 0.6405, 0.3731, 0.4111], ["Sb", 0.8947, 0.1162, 0.416], ["Sb", 0.6319, 0.8772, 0.4178], ["Sb", 0.8874, 0.6219, 0.419], ["Ga", 0.0049, 0.2558, 0.3715], ["Ga", 0.2486, 0.9969, 0.3688], ["Ga", 0.9994, 0.7529, 0.3711], ["Ga", 0.2531, 0.5034, 0.3724], ["Ga", 0.5059, 0.2577, 0.3675], ["Ga", 0.7562, 0.9994, 0.3704], ["Ga", 0.5, 0.7532, 0.3716], ["Ga", 0.7594, 0.5058, 0.3689], ["Sb", 0.125, 0.125, 0.3236], ["Sb", 0.375, 0.375, 0.3236], ["Sb", 0.125, 0.625, 0.3236], ["Sb", 0.375, 0.875, 0.3236], ["Sb", 0.625, 0.125, 0.3236], ["Sb", 0.875, 0.375, 0.3236], ["Sb", 0.625, 0.625, 0.3236], ["Sb", 0.875, 0.875, 0.3236], ["Ga", 0.0, 0.0, 0.2774], ["Ga", 0.25, 0.25, 0.2774], ["Ga", 0.0, 0.5, 0.2774], ["Ga", 0.25, 0.75, 0.2774], ["Ga", 0.5, 0.0, 0.2774], ["Ga", 0.75, 0.25, 0.2774], ["Ga", 0.5, 0.5, 0.2774], ["Ga", 0.75, 0.75, 0.2774], ["Sb", 0.125, 0.375, 0.2312], ["Sb", 0.375, 0.125, 0.2312], ["Sb", 0.125, 0.875, 0.2312], ["Sb", 0.375, 0.625, 0.2312], ["Sb", 0.625, 0.375, 0.2312], ["Sb", 0.875, 0.125, 0.2312], ["Sb", 0.625, 0.875, 0.2312], ["Sb", 0.875, 0.625, 0.2312], ["Ga", 0.0, 0.25, 0.1849], ["Ga", 0.25, 0.0, 0.1849], ["Ga", 0.0, 0.75, 0.1849], ["Ga", 0.25, 0.5, 0.1849], ["Ga", 0.5, 0.25, 0.1849], ["Ga", 0.75, 0.0, 0.1849], ["Ga", 0.5, 0.75, 0.1849], ["Ga", 0.75, 0.5, 0.1849], ["Sb", 0.125, 0.125, 0.1387], ["Sb", 0.375, 0.375, 0.1387], ["Sb", 0.125, 0.625, 0.1387], ["Sb", 0.375, 0.875, 0.1387], ["Sb", 0.625, 0.125, 0.1387], ["Sb", 0.875, 0.375, 0.1387], ["Sb", 0.625, 0.625, 0.1387], ["Sb", 0.875, 0.875, 0.1387], ["Ga", 0.9925, 0.9994, 0.0902], ["Ga", 0.2416, 0.2632, 0.0916], ["Ga", 0.9962, 0.5042, 0.0932], ["Ga", 0.2502, 0.7495, 0.0909], ["Ga", 0.4945, 0.0025, 0.0954], ["Ga", 0.7485, 0.2472, 0.0919], ["Ga", 0.498, 0.4972, 0.0916], ["Ga", 0.7529, 0.7498, 0.0915], ["Sb", 0.1224, 0.3972, 0.045], ["Sb", 0.3715, 0.1267, 0.0508], ["Sb", 0.1101, 0.8606, 0.0448], ["Sb", 0.3693, 0.6154, 0.0425], ["Sb", 0.6154, 0.3618, 0.0443], ["Sb", 0.8607, 0.1202, 0.0419], ["Sb", 0.6168, 0.8772, 0.0493], ["Sb", 0.8804, 0.6274, 0.042], ["Ga", 0.0112, 0.2461, 0.0071], ["Ga", 0.2149, 0.0243, 0.0139], ["Ga", 0.0148, 0.728, 0.9869], ["Ga", 0.2413, 0.5174, 0.9865], ["Ga", 0.5164, 0.2044, 0.0002], ["Ga", 0.7092, 0.0073, 0.997], ["Ga", 0.5405, 0.7075, 0.01], ["Ga", 0.7695, 0.4693, 0.0074], ["Al", 0.3493, 0.1657, 0.6219], ["Al", 0.3724, 0.866, 0.8035], ["O", 0.0459, 0.7097, 0.5623], ["O", 0.7418, 0.703, 0.9024], ["O", 0.2297, 0.9361, 0.7312], ["O", 0.23, 0.7347, 0.6851], ["O", 0.1087, 0.1291, 0.0028], ["Al", 0.5902, 0.1532, 0.6648], ["Lu", 0.0059, 0.3713, 0.597], ["O", 0.0992, 0.0618, 0.5905], ["Al", 0.8888, 0.0886, 0.7392], ["Lu", 0.7185, 0.2261, 0.588], ["O", 0.9647, 0.0078, 0.9208], ["O", 0.9174, 0.2415, 0.6323], ["O", 0.1288, 0.3319, 0.6437], ["Lu", 0.1908, 0.6262, 0.5532], ["O", 0.5858, 0.2193, 0.7836], ["Al", 0.2078, 0.6737, 0.9231], ["Al", 0.497, 0.8974, 0.8853], ["O", 0.0714, 0.3664, 0.8637], ["Lu", 0.9182, 0.1832, 0.5282], ["O", 0.8736, 0.5191, 0.8887], ["O", 0.3466, 0.3769, 0.8962], ["Al", 0.7289, 0.9996, 0.6948], ["O", 0.9623, 0.4944, 0.5166], ["O", 0.0566, 0.2644, 0.55], ["Al", 0.1704, 0.0147, 0.6333], ["Al", 0.0863, 0.718, 0.6919], ["Lu", 0.8929, 0.649, 0.5417], ["O", 0.3272, 0.4511, 0.6533], ["O", 0.6131, 0.8155, 0.6425], ["O", 0.84, 0.101, 0.5783], ["O", 0.2195, 0.391, 0.7256], ["O", 0.8627, 0.1955, 0.7745], ["Al", 0.7367, 0.8525, 0.7615], ["Al", 0.6088, 0.5685, 0.6812], ["O", 0.3437, 0.0851, 0.5774], ["Lu", 0.9592, 0.6079, 0.7673], ["Al", 0.4686, 0.3544, 0.5322], ["Al", 0.6181, 0.5678, 0.5197], ["Lu", 0.6093, 0.0532, 0.7763], ["Lu", 0.8183, 0.9482, 0.539], ["O", 0.8639, 0.6327, 0.8186], ["O", 0.7471, 0.8992, 0.9558], ["Al", 0.5534, 0.8103, 0.6896], ["O", 0.8381, 0.9013, 0.8761], ["O", 0.4924, 0.0317, 0.5079], ["O", 0.022, 0.8339, 0.8517], ["Lu", 0.5342, 0.6681, 0.8631], ["Al", 0.8473, 0.1713, 0.8283], ["Al", 0.3109, 0.8323, 0.7146], ["O", 0.7901, 0.9864, 0.7497], ["O", 0.6318, 0.8906, 0.7238], ["O", 0.5879, 0.074, 0.5736], ["Lu", 0.2346, 0.2801, 0.8574], ["Al", 0.1622, 0.8158, 0.8636], ["O", 0.2274, 0.0007, 0.9599], ["O", 0.8471, 0.0925, 0.689], ["O", 0.0856, 0.5624, 0.8053], ["O", 0.5708, 0.4358, 0.7006], ["Lu", 0.7824, 0.7902, 0.6201], ["O", 0.5649, 0.2397, 0.8715], ["O", 0.0096, 0.2632, 0.7107], ["O", 0.8416, 0.3338, 0.563], ["O", 0.3782, 0.5928, 0.8602], ["Al", 0.0009, 0.9692, 0.8689], ["Al", 0.8728, 0.9007, 0.9287], ["O", 0.5405, 0.674, 0.7105], ["Al", 0.6708, 0.7771, 0.9392], ["O", 0.229, 0.2067, 0.9155], ["Al", 0.0961, 0.961, 0.7203], ["O", 0.029, 0.8322, 0.718], ["O", 0.9495, 0.6974, 0.6691], ["O", 0.6518, 0.2708, 0.6439], ["O", 0.2179, 0.8007, 0.5233], ["O", 0.3898, 0.7863, 0.7577], ["O", 0.4015, 0.9929, 0.9023], ["O", 0.7395, 0.0807, 0.8272], ["Lu", 0.0985, 0.1139, 0.9388], ["Al", 0.2687, 0.9492, 0.9147], ["O", 0.2762, 0.3755, 0.9787], ["O", 0.946, 0.7805, 0.9409], ["Lu", 0.1785, 0.2434, 0.6977], ["O", 0.1722, 0.1334, 0.4874], ["Al", 0.4715, 0.577, 0.5889], ["Lu", 0.7014, 0.5358, 0.9172], ["Al", 0.7237, 0.9534, 0.8502], ["O", 0.5619, 0.6397, 0.5576], ["Lu", 0.3404, 0.3637, 0.7699], ["O", 0.7486, 0.1042, 0.5107], ["O", 0.0698, 0.01, 0.6714], ["O", 0.4877, 0.4056, 0.8058], ["O", 0.1284, 0.6421, 0.9674], ["O", 0.6999, 0.4403, 0.7795], ["O", 0.5218, 0.4643, 0.5015], ["Al", 0.8933, 0.8, 0.7022], ["O", 0.0881, 0.5995, 0.7195], ["O", 0.6781, 0.8803, 0.8077], ["O", 0.1572, 0.4786, 0.5852], ["O", 0.8287, 0.344, 0.7174], ["O", 0.6463, 0.0275, 0.6483], ["O", 0.7436, 0.6079, 0.6747], ["Al", 0.5149, 0.2733, 0.8254], ["O", 0.6118, 0.9814, 0.8818], ["O", 0.2039, 0.8842, 0.6138], ["Lu", 0.2487, 0.5399, 0.7024], ["O", 0.5991, 0.1628, 0.4642], ["O", 0.842, 0.6332, 0.6009], ["O", 0.8398, 0.3051, 0.4857], ["Al", 0.8651, 0.5807, 0.6499], ["O", 0.5826, 0.2641, 0.5405], ["O", 0.7019, 0.8829, 0.5768], ["Al", 0.9143, 0.3226, 0.6755], ["O", 0.6567, 0.5256, 0.852], ["O", 0.8463, 0.2944, 0.8552], ["O", 0.2003, 0.1167, 0.8161], ["O", 0.9201, 0.8916, 0.5899], ["O", 0.9735, 0.0888, 0.8371], ["O", 0.4662, 0.9058, 0.5905], ["O", 0.4415, 0.2265, 0.9531], ["O", 0.6517, 0.6729, 0.9763], ["O", 0.6138, 0.106, 0.9734], ["Al", 0.9405, 0.3106, 0.7546], ["O", 0.8318, 0.7552, 0.7461], ["Lu", 0.2438, 0.6107, 0.8206], ["O", 0.0589, 0.2741, 0.7887], ["O", 0.2535, 0.1134, 0.6547], ["O", 0.3454, 0.2861, 0.5114], ["O", 0.143, 0.6666, 0.8757], ["O", 0.2992, 0.2813, 0.5968], ["Lu", 0.6666, 0.3212, 0.7352], ["Lu", 0.3525, 0.8036, 0.62], ["Al", 0.2356, 0.3968, 0.6178], ["Al", 0.4592, 0.6581, 0.7549], ["Lu", 0.0834, 0.884, 0.5621], ["O", 0.8174, 0.8888, 0.6732], ["Lu", 0.2049, 0.183, 0.5511], ["O", 0.7534, 0.5261, 0.5244], ["O", 0.7915, 0.4284, 0.9567], ["O", 0.8152, 0.7797, 0.508], ["O", 0.0275, 0.0535, 0.7538], ["Al", 0.0796, 0.4142, 0.8118], ["O", 0.5325, 0.5573, 0.6367], ["O", 0.3023, 0.1983, 0.7451], ["Lu", 0.5338, 0.123, 0.9119], ["O", 0.6237, 0.6338, 0.4715], ["O", 0.3488, 0.565, 0.7548], ["O", 0.1529, 0.9701, 0.8817], ["O", 0.5282, 0.5454, 0.9151], ["O", 0.9246, 0.4532, 0.6508], ["Lu", 0.9106, 0.6965, 0.874], ["O", 0.9958, 0.2571, 0.9513], ["Al", 0.4571, 0.0188, 0.5589], ["O", 0.459, 0.4322, 0.578], ["Al", 0.0699, 0.1326, 0.7984], ["Al", 0.3943, 0.51, 0.9034], ["O", 0.3031, 0.5749, 0.9378], ["O", 0.1529, 0.6071, 0.4881], ["O", 0.941, 0.4351, 0.7823], ["O", 0.2495, 0.8022, 0.8209], ["O", 0.2533, 0.807, 0.9112], ["Al", 0.8381, 0.4148, 0.5191], ["O", 0.6352, 0.1239, 0.7149], ["O", 0.3774, 0.2283, 0.8193], ["O", 0.4625, 0.8253, 0.8421], ["Lu", 0.814, 0.466, 0.8288], ["Lu", 0.9325, 0.0653, 0.6312], ["Al", 0.6017, 0.9361, 0.6082], ["O", 0.4593, 0.1986, 0.6519], ["O", 0.5425, 0.631, 0.7957], ["Lu", 0.4903, 0.3837, 0.6424], ["Al", 0.605, 0.131, 0.5188], ["O", 0.4167, 0.8487, 0.6794], ["O", 0.9898, 0.005, 0.5154], ["O", 0.5424, 0.7928, 0.9166], ["Lu", 0.9376, 0.3621, 0.9047], ["O", 0.3442, 0.651, 0.5901], ["Al", 0.5919, 0.4994, 0.8051], ["Al", 0.3217, 0.2963, 0.9398], ["O", 0.4138, 0.0041, 0.7912], ["O", 0.2306, 0.4165, 0.8139], ["Al", 0.3235, 0.1191, 0.7884]]}, "definitions": "The barrier for holes is the channel's valence edge less the insulator's, and that for electrons is the insulator's conduction edge less the channel's. By our own rule, the glass's valence edge passes over one filled level for every 20 anions, which in oxides usually puts it 0.2 to 0.7 eV under the highest, and with nitrogen can put it further. Its conduction edge passes over up to as many empty levels that are spread over fewer than ten atoms.", "run_times": ["r²SCAN and HSE06 on the channel's crystal in our DFT code (8 atoms): 64 s on 16 vCPUs (AMD EPYC).", "melt, quench and vibrations of the glass with PET-MAD, 6 runs (115 atoms): 1,601 to 2,385 s each on 4 vCPUs (AMD EPYC, Intel Xeon).", "r²SCAN relaxation of the glass in our DFT code, 6 runs (115 atoms): 140 to 464 s each on 16 vCPUs (AMD EPYC, Intel Xeon).", "levels of the glass in our DFT code, once with HSE06 and twice with dielectric-dependent PBE0, 6 runs (115 atoms): 364 to 655 s each on 16 vCPUs (AMD EPYC, Intel Xeon).", "melt and quench of the insulator on the channel with PET-MAD, 10 runs (270 atoms): 720 to 1,387 s each on 16 vCPUs (AMD EPYC, Intel Xeon).", "r²SCAN relaxation of the stack in our DFT code, 10 runs (270 atoms): 341 to 865 s each on 16 vCPUs (AMD EPYC, Intel Xeon)."]}